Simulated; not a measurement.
{"material": "amorphous SiO₂/largely crystalline HfO₂ with an oxide layer of 75% Sr and 25% Ca", "family": "dipole layers between amorphous silica and largely crystalline hafnia", "design": {"dopant": "Sr", "codopant": "Ca", "share": 25}, "added_cations_1e14_per_cm2": {"Ca": 1.81, "Sr": 5.44}, "method": "Learned potentials made this structure. NEP89 quenched the two films, and PET-MAD relaxed them, and then, with every mass set to 25 u, melted the middle of the stack at 5000 K, held it at 3200 K for 4.5 ps, cooled it to 1400 K in 9 ps and then to 100 K, and relaxed it. r²SCAN at 500 eV (PAW, Γ point, dipole correction) then relaxed it for up to 12 steps, towards 0.12 eV/Å. Atoms tagged 0 stayed where the potentials put them, and those tagged 2 moved as one body. The undoped stacks' and crystalline oxides' values were calculated beforehand in the DFT code, with the same PAW files. A threshold shift is the vacuum step of a blank, which is the same stack with a layer of HfO₂, less this stack's.", "check_against_measurements": "This method missed its check: for six elements, differences between mean shifts were 0.32 V off, where 0.25 was allowed and predicting no change gives 0.44. That supports a large change's direction, and not its size. The other quantities are unchecked. No measured shift was compared for Ca. Measured with Sr alone, in other stacks: the most negative of five caps of unknown dose (Kirsch et al., Applied Physics Letters, 2008), whose shifts were 0.25 to 0.6 V in size (Sivasubramani et al., VLSI Symposium 2007).", "limits": "There is no silicon channel, gate metal or fixed charge, and the layer was put at the interface by hand. The potentials have no explicit long-range electrostatics. PET-MAD's energies favour large dipoles more than r²SCAN's do, so it probably exaggerates differences between layers. The slab's free faces can set its gap. The melt's height is fixed by an assumed volume for each oxide, which the added thickness mostly repeats.", "note": "This is one small glass. Its step scatters from glass to glass by 0.6 to 1.2 V, depending on the layer, so only the mean of many is a prediction. A state's shares are as the DFT code divides it among the atoms, and another division would give other shares.", "zero_of_the_shifts": "The blank only adds HfO₂ to HfO₂, which should shift nothing, yet its vacuum step lies 0.26 ± 0.05 V from that of the stack with no layer, for an unknown cause. So the zero of these shifts is unsure by about that much, and those from the blank were mostly more negative than the measured ones.", "threshold_shift_of_all_cells_V": {"mean": -1.085, "standard_error": 0.088, "cells": 127, "mean_from_the_stack_with_no_layer": -0.816}, "r2SCAN": {"vacuum_step_hafnia_less_silica_eV": -1.247, "slab_gap_eV": 3.597, "highest_filled_state_shares": {"Si": 0.05, "O": 0.94, "Hf": 0.0, "Sr": 0.02, "Ca": 0.0}, "lowest_empty_state_shares": {"Si": 0.0, "O": 0.38, "Hf": 0.62, "Sr": 0.0, "Ca": 0.0}, "threshold_shift_V": -0.67, "largest_force_left_eV_per_angstrom": 0.093, "dopants": {"Ca": {"effective_coordination_number": 5.3, "oxygen_bond_angstrom": 2.395, "share_of_its_oxygens_on_Si": 0.8, "share_of_its_oxygens_on_Hf": 0.4}, "Sr": {"effective_coordination_number": 5.36, "oxygen_bond_angstrom": 2.547, "share_of_its_oxygens_on_Si": 0.72, "share_of_its_oxygens_on_Hf": 0.34}}, "Si_O_Si_bridges": 40, "oxygens_on_one_Si": 16, "O_O_bonds": 0}, "structure_from_the_learned_potentials": {"cell_angstrom": [10.5, 10.5, 29.0], "elements": "Si Si O O Si O Si O O O O O Si O O O Si O O O O Si O O Si O O O O O Si O O O O O O Si O O Si O O O Si O O O O O O Si O Si O O O Si O Si Si O Si Si Si Si Si O Si O Si O O O O Hf O Hf O O Hf O O Hf Hf Hf O Hf Hf O Hf O O O O O O O O Hf Hf O O O Hf Hf O Hf O O O O O Hf O O Hf Hf O O O Hf O O O O O Hf O O O Hf Hf O O O O Hf Hf Hf O O O O O Sr O Sr O O Sr O O Sr O Ca Ca Sr O Sr", "tags": "1110110010101001010011110011100110001110111001110010000001111010000001102221222211111211211112222121222122122211211222111121112111222122112121211111111111111111", "positions_angstrom": [[3.312, 6.668, 14.377], [1.515, 4.512, 13.005], [9.585, 7.644, 10.107], [8.092, 8.083, 7.832], [0.306, 3.199, 9.072], [8.765, 7.272, 12.661], [3.524, 4.917, 7.858], [3.116, 3.634, 6.914], [3.41, 7.289, 12.847], [4.098, 6.416, 5.366], [5.245, 4.225, 11.324], [0.769, 2.7, 5.937], [5.048, 0.708, 13.577], [2.774, 8.664, 6.336], [2.64, 6.227, 7.499], [7.91, 1.33, 9.559], [5.498, 5.743, 5.998], [0.589, 4.69, 9.524], [1.29, 6.825, 5.41], [4.812, 10.078, 5.93], [3.319, 8.673, 10.576], [3.773, 4.636, 10.83], [0.955, 3.115, 13.573], [5.46, 10.078, 10.305], [6.309, 0.128, 6.124], [5.06, 5.32, 7.505], [5.708, 7.786, 11.514], [3.517, 0.454, 13.935], [3.404, 4.259, 9.316], [6.863, 2.955, 7.568], [2.055, 2.389, 6.893], [5.543, 2.213, 9.749], [5.424, 1.89, 12.5], [10.346, 6.828, 7.751], [1.585, 2.335, 8.451], [8.13, 5.674, 8.846], [0.509, 0.338, 16.344], [8.686, 1.844, 10.89], [7.557, 3.044, 11.366], [6.619, 6.899, 5.942], [10.035, 9.483, 16.359], [10.137, 2.475, 10.407], [3.057, 0.799, 10.713], [3.594, 10.123, 8.365], [2.75, 7.057, 6.105], [9.091, 1.124, 12.243], [3.77, 6.242, 10.59], [7.884, 9.309, 11.222], [6.418, 1.572, 5.365], [9.166, 7.465, 5.51], [0.116, 9.031, 12.076], [3.431, 10.082, 6.759], [10.021, 4.987, 6.0], [7.791, 7.989, 6.225], [2.642, 0.963, 6.395], [6.151, 4.342, 5.391], [6.517, 0.387, 7.709], [6.3, 9.314, 11.454], [0.529, 5.621, 12.379], [3.833, 10.168, 9.979], [5.931, 2.764, 11.245], [9.66, 3.036, 7.92], [4.117, 7.554, 11.455], [9.029, 7.041, 8.672], [10.364, 6.546, 6.14], [6.956, 3.012, 5.934], [6.589, 1.735, 8.595], [8.534, 3.008, 5.538], [9.867, 3.431, 6.345], [9.12, 9.629, 15.064], [9.21, 8.403, 11.608], [7.341, 9.453, 5.672], [5.859, 7.397, 23.629], [8.251, 9.146, 21.622], [3.052, 0.396, 23.576], [5.666, 5.223, 16.427], [5.53, 2.147, 21.818], [9.668, 0.393, 22.107], [5.858, 0.397, 23.629], [3.002, 9.148, 21.619], [0.372, 7.019, 18.21], [6.862, 0.221, 20.079], [1.555, 2.323, 18.685], [3.505, 2.068, 19.2], [8.603, 3.843, 17.359], [7.003, 9.146, 23.206], [1.633, 5.454, 18.027], [7.561, 1.949, 19.653], [4.417, 7.397, 22.102], [8.735, 3.848, 19.732], [2.974, 9.108, 19.523], [7.026, 3.536, 16.081], [2.582, 7.855, 15.132], [5.53, 5.646, 21.817], [3.001, 2.148, 21.62], [0.61, 0.393, 23.632], [3.001, 5.65, 21.62], [1.442, 10.014, 18.76], [8.3, 3.898, 23.581], [8.11, 5.846, 19.529], [1.755, 5.644, 23.207], [5.859, 3.898, 23.631], [0.28, 9.145, 21.819], [3.693, 1.347, 17.277], [7.004, 5.646, 23.207], [1.754, 2.144, 23.207], [9.368, 5.736, 17.884], [7.004, 2.146, 23.207], [0.609, 3.895, 23.635], [3.05, 3.896, 23.575], [6.952, 7.524, 19.611], [1.792, 7.406, 19.587], [8.251, 2.148, 21.623], [5.562, 7.819, 18.129], [9.415, 9.562, 17.863], [3.051, 7.397, 23.578], [9.667, 7.394, 22.107], [4.418, 3.898, 22.103], [4.008, 0.346, 20.016], [5.835, 2.313, 18.597], [4.382, 3.639, 16.197], [3.141, 5.769, 19.359], [0.279, 5.645, 21.82], [9.997, 3.507, 16.1], [6.75, 9.393, 17.78], [9.532, 7.416, 19.847], [0.278, 2.145, 21.822], [5.45, 2.08, 16.626], [3.923, 3.94, 19.899], [3.909, 8.903, 17.763], [0.611, 7.394, 23.632], [1.756, 9.143, 23.206], [9.667, 3.894, 22.108], [6.46, 7.085, 16.495], [8.3, 7.397, 23.582], [8.3, 0.395, 23.58], [4.398, 5.988, 17.807], [8.024, 9.295, 19.396], [4.418, 0.398, 22.104], [0.143, 0.937, 18.41], [5.529, 9.147, 21.816], [9.449, 0.509, 19.999], [8.251, 5.649, 21.622], [8.665, 1.868, 17.921], [6.905, 5.034, 18.164], [6.896, 8.906, 15.107], [4.307, 7.429, 19.966], [9.262, 1.788, 14.564], [5.898, 0.884, 14.997], [5.88, 9.893, 12.938], [1.878, 3.678, 16.245], [2.695, 4.144, 11.899], [2.239, 5.362, 14.279], [1.32, 0.925, 12.181], [0.281, 8.025, 16.408], [0.302, 7.461, 13.872], [2.806, 9.941, 16.06], [8.876, 5.198, 11.116], [4.731, 6.085, 14.807], [1.424, 6.845, 9.848]]}, "structure_after_r2SCAN": {"cell_angstrom": [10.5, 10.5, 29.0], "elements": "Si Si O O Si O Si O O O O O Si O O O Si O O O O Si O O Si O O O O O Si O O O O O O Si O O Si O O O Si O O O O O O Si O Si O O O Si O Si Si O Si Si Si Si Si O Si O Si O O O O Hf O Hf O O Hf O O Hf Hf Hf O Hf Hf O Hf O O O O O O O O Hf Hf O O O Hf Hf O Hf O O O O O Hf O O Hf Hf O O O Hf O O O O O Hf O O O Hf Hf O O O O Hf Hf Hf O O O O O Sr O Sr O O Sr O O Sr O Ca Ca Sr O Sr", "tags": "1110110010101001010011110011100110001110111001110010000001111010000001102221222211111211211112222121222122122211211222111121112111222122112121211111111111111111", "positions_angstrom": [[3.223, 6.784, 14.2], [1.548, 4.643, 12.872], [9.578, 7.661, 10.092], [8.092, 8.083, 7.832], [0.306, 3.182, 9.068], [8.722, 7.297, 12.607], [3.524, 4.917, 7.858], [3.116, 3.634, 6.914], [3.197, 7.272, 12.621], [4.098, 6.416, 5.366], [5.374, 4.363, 11.209], [0.769, 2.7, 5.937], [5.01, 0.856, 13.476], [2.774, 8.664, 6.336], [2.64, 6.227, 7.499], [7.901, 1.322, 9.548], [5.498, 5.743, 5.998], [0.569, 4.667, 9.527], [1.29, 6.825, 5.41], [4.812, 10.078, 5.93], [3.27, 8.761, 10.534], [3.894, 4.788, 10.755], [1.068, 3.224, 13.418], [5.439, 10.118, 10.222], [6.309, 0.128, 6.124], [5.06, 5.32, 7.505], [5.648, 7.908, 11.613], [3.497, 0.572, 13.868], [3.399, 4.282, 9.322], [6.863, 2.955, 7.568], [2.055, 2.389, 6.893], [5.541, 2.245, 9.729], [5.357, 2.086, 12.46], [10.346, 6.828, 7.751], [1.585, 2.335, 8.451], [8.13, 5.674, 8.846], [0.223, 0.46, 16.062], [8.684, 1.841, 10.866], [7.58, 3.056, 11.339], [6.619, 6.899, 5.942], [9.798, 9.574, 16.093], [10.148, 2.419, 10.385], [3.057, 0.877, 10.724], [3.594, 10.123, 8.365], [2.75, 7.057, 6.105], [9.036, 1.111, 12.222], [3.943, 6.366, 10.387], [7.854, 9.33, 11.148], [6.418, 1.572, 5.365], [9.166, 7.465, 5.51], [0.071, 9.074, 12.038], [3.431, 10.082, 6.759], [10.021, 4.987, 6.0], [7.791, 7.989, 6.225], [2.642, 0.963, 6.395], [6.151, 4.342, 5.391], [6.517, 0.387, 7.709], [6.278, 9.403, 11.39], [0.535, 5.698, 12.196], [3.799, 10.242, 9.963], [5.951, 2.859, 11.184], [9.66, 3.036, 7.92], [4.085, 7.639, 11.359], [9.029, 7.041, 8.672], [10.364, 6.546, 6.14], [6.956, 3.012, 5.934], [6.589, 1.735, 8.595], [8.534, 3.008, 5.538], [9.867, 3.431, 6.345], [8.788, 9.726, 14.883], [9.174, 8.434, 11.566], [7.341, 9.453, 5.672], [5.591, 7.515, 23.35], [7.983, 9.264, 21.343], [2.783, 0.514, 23.297], [5.46, 5.297, 16.199], [5.262, 2.265, 21.539], [9.4, 0.511, 21.828], [5.59, 0.515, 23.35], [2.733, 9.266, 21.34], [0.119, 7.16, 17.92], [6.648, 0.341, 19.77], [1.281, 2.438, 18.408], [3.228, 2.188, 18.955], [8.411, 3.959, 17.087], [6.734, 9.264, 22.927], [1.359, 5.576, 17.743], [7.324, 2.068, 19.378], [4.149, 7.515, 21.823], [8.582, 3.955, 19.474], [2.744, 9.229, 19.244], [6.807, 3.643, 15.84], [2.578, 8.03, 14.933], [5.262, 5.764, 21.538], [2.733, 2.266, 21.341], [0.341, 0.511, 23.353], [2.733, 5.768, 21.341], [1.261, 10.147, 18.402], [8.031, 4.016, 23.302], [7.886, 5.943, 19.26], [1.486, 5.762, 22.928], [5.59, 4.016, 23.352], [0.011, 9.263, 21.54], [3.433, 1.484, 17.027], [6.736, 5.764, 22.928], [1.486, 2.262, 22.928], [9.114, 5.874, 17.584], [6.735, 2.264, 22.928], [0.341, 4.013, 23.356], [2.781, 4.015, 23.296], [6.716, 7.614, 19.388], [1.542, 7.544, 19.279], [7.982, 2.266, 21.344], [5.335, 7.888, 17.914], [9.248, 9.572, 17.627], [2.782, 7.515, 23.299], [9.398, 7.512, 21.828], [4.15, 4.016, 21.824], [3.758, 0.47, 19.746], [5.565, 2.434, 18.371], [4.15, 3.742, 15.924], [2.863, 5.885, 19.067], [0.01, 5.763, 21.541], [9.735, 3.581, 15.786], [6.555, 9.442, 17.52], [9.294, 7.52, 19.579], [0.01, 2.263, 21.543], [5.206, 2.196, 16.422], [3.645, 4.061, 19.618], [3.736, 9.042, 17.524], [0.342, 7.512, 23.353], [1.487, 9.261, 22.927], [9.398, 4.012, 21.829], [6.303, 7.113, 16.336], [8.032, 7.515, 23.303], [8.032, 0.513, 23.301], [4.152, 6.089, 17.539], [7.797, 9.379, 19.129], [4.15, 0.516, 21.825], [-0.096, 1.038, 18.126], [5.261, 9.266, 21.537], [9.228, 0.61, 19.716], [7.982, 5.767, 21.343], [8.42, 1.962, 17.631], [6.66, 5.073, 17.972], [6.641, 8.869, 14.904], [4.048, 7.535, 19.693], [8.653, 1.74, 14.498], [5.9, 1.027, 14.866], [5.875, 10.095, 12.819], [1.638, 3.661, 15.956], [2.846, 4.425, 11.887], [2.089, 5.543, 14.209], [1.248, 0.977, 12.181], [0.125, 8.154, 16.079], [0.305, 7.467, 13.735], [2.584, 10.07, 15.886], [8.832, 5.227, 11.103], [4.669, 6.204, 14.524], [1.409, 6.798, 9.921]]}, "run_times": ["melt and quench of 2 cells with the learned potential PET-MAD, 64 runs (160 atoms): 2,532 to 5,174 s each on 4 vCPUs (AMD EPYC, Intel Xeon).", "r²SCAN relaxation, 127 runs (160 atoms): 103 to 1,049 s each on 16 vCPUs (AMD EPYC, Intel Xeon).", "HSE06 single point, 4 runs (160 atoms): 415 to 643 s each on 16 vCPUs (AMD EPYC)."]}